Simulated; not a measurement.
{"material": "amorphous SiO₂/largely crystalline HfO₂ with an oxide layer of 50% Tl and 50% Y", "family": "dipole layers between amorphous silica and largely crystalline hafnia", "design": {"dopant": "Y", "codopant": "Tl", "share": 50}, "added_cations_1e14_per_cm2": {"Tl": 3.63, "Y": 3.63}, "method": "Learned potentials made this structure. NEP89 quenched the two films, and PET-MAD relaxed them, and then, with every mass set to 25 u, melted the middle of the stack at 5000 K, held it at 3200 K for 4.5 ps, cooled it to 1400 K in 9 ps and then to 100 K, and relaxed it. r²SCAN at 500 eV (PAW, Γ point, dipole correction) then relaxed it for up to 12 steps, towards 0.12 eV/Å. Atoms tagged 0 stayed where the potentials put them, and those tagged 2 moved as one body. The undoped stacks' and crystalline oxides' values were calculated beforehand in the DFT code, with the same PAW files. A threshold shift is the vacuum step of a blank, which is the same stack with a layer of HfO₂, less this stack's.", "check_against_measurements": "This method missed its check: for six elements, differences between mean shifts were 0.32 V off, where 0.25 was allowed and predicting no change gives 0.44. That supports a large change's direction, and not its size. The other quantities are unchecked. No measured shift was compared for Tl. Measured with Y alone, in other stacks: −0.14 V for 0.1 nm of its oxide, and −0.22 V for 0.7 nm (Zheng et al., IEEE Transactions on Electron Devices, 2022).", "limits": "There is no silicon channel, gate metal or fixed charge, and the layer was put at the interface by hand. The potentials have no explicit long-range electrostatics. PET-MAD's energies favour large dipoles more than r²SCAN's do, so it probably exaggerates differences between layers. The slab's free faces can set its gap. The melt's height is fixed by an assumed volume for each oxide, which the added thickness mostly repeats.", "note": "This is one small glass. Its step scatters from glass to glass by 0.6 to 1.2 V, depending on the layer, so only the mean of many is a prediction. A state's shares are as the DFT code divides it among the atoms, and another division would give other shares.", "zero_of_the_shifts": "The blank only adds HfO₂ to HfO₂, which should shift nothing, yet its vacuum step lies 0.26 ± 0.05 V from that of the stack with no layer, for an unknown cause. So the zero of these shifts is unsure by about that much, and those from the blank were mostly more negative than the measured ones.", "threshold_shift_of_all_cells_V": {"mean": -0.823, "standard_error": 0.08, "cells": 124, "mean_from_the_stack_with_no_layer": -0.56}, "r2SCAN": {"vacuum_step_hafnia_less_silica_eV": 0.372, "slab_gap_eV": 3.282, "highest_filled_state_shares": {"O": 0.67, "Si": 0.01, "Hf": 0.0, "Tl": 0.28, "Y": 0.03}, "lowest_empty_state_shares": {"O": 0.41, "Si": 0.02, "Hf": 0.2, "Tl": 0.36, "Y": 0.0}, "threshold_shift_V": -1.891, "largest_force_left_eV_per_angstrom": 0.324, "dopants": {"Tl": {"effective_coordination_number": 3.45, "oxygen_bond_angstrom": 2.634, "share_of_its_oxygens_on_Si": 0.33, "share_of_its_oxygens_on_Hf": 0.6}, "Y": {"effective_coordination_number": 5.24, "oxygen_bond_angstrom": 2.234, "share_of_its_oxygens_on_Si": 0.26, "share_of_its_oxygens_on_Hf": 0.68}}, "Si_O_Si_bridges": 46, "oxygens_on_one_Si": 4, "O_O_bonds": 0}, "structure_from_the_learned_potentials": {"cell_angstrom": [10.5, 10.5, 29.0], "elements": "O Si O Si O O O Si O O Si Si O O Si Si O Si O Si O O O O O O Si O O Si Si O Si O O O O O O O O O Si O Si Si Si Si O O O O O O O O Si Si O O O O Si Si O O Si O O O O Si O O Hf O Hf O O O O O O O Hf Hf O Hf O O O O O O O O O O O Hf O Hf O O O Hf Hf O Hf O Hf O O O O Hf O O O O O Hf Hf Hf O Hf O Hf O O O O O Hf Hf O Hf Hf Hf O Hf O Hf O O Tl O O O Tl Y Tl O Y Y O O O Tl Y", "tags": "1001101011100111000101100011100111001000000110010111100010001011001111101211211111111112221221112222222121112221222121212221111122212112222111221111111111111111", "positions_angstrom": [[6.69, 6.353, 18.072], [8.084, 5.656, 6.461], [2.458, 1.23, 7.657], [0.647, 1.601, 11.963], [4.313, 6.056, 9.743], [4.621, 7.228, 5.366], [2.5, 3.12, 9.692], [8.967, 0.831, 7.046], [3.932, 6.928, 12.092], [5.597, 8.162, 10.273], [2.912, 3.451, 11.22], [7.81, 8.662, 6.663], [7.625, 8.585, 8.296], [8.342, 6.781, 10.284], [2.292, 6.493, 11.958], [6.544, 9.138, 9.384], [8.011, 5.58, 8.09], [2.859, 3.557, 5.628], [8.404, 7.239, 6.134], [7.945, 6.569, 11.819], [5.014, 1.647, 7.104], [7.325, 9.888, 10.564], [8.712, 5.246, 12.406], [6.356, 9.006, 6.031], [0.539, 3.223, 7.826], [4.599, 8.04, 7.83], [5.933, 2.507, 11.194], [9.333, 4.368, 10.022], [6.333, 6.207, 11.813], [5.016, 5.669, 5.78], [3.93, 6.607, 8.256], [9.942, 2.758, 11.967], [1.231, 7.386, 9.094], [1.503, 6.931, 13.256], [9.648, 1.973, 6.097], [4.716, 5.544, 7.358], [0.787, 0.896, 10.447], [10.43, 6.488, 8.814], [6.643, 5.344, 5.696], [5.637, 10.237, 8.619], [2.336, 6.854, 8.014], [2.965, 3.714, 7.24], [6.07, 1.26, 8.251], [7.322, 3.322, 11.443], [5.087, 6.8, 10.944], [10.417, 3.417, 6.307], [4.815, 8.59, 6.3], [8.408, 9.494, 11.706], [9.85, 0.458, 8.34], [9.763, 9.444, 10.805], [8.211, 0.132, 12.823], [2.103, 2.373, 12.126], [1.75, 7.187, 10.604], [3.967, 4.629, 5.033], [7.546, 1.38, 7.604], [0.984, 8.976, 8.905], [6.73, 0.501, 13.502], [3.644, 0.997, 6.515], [3.87, 9.921, 6.085], [9.304, 4.615, 6.076], [4.541, 3.369, 11.418], [1.226, 3.705, 5.325], [9.072, 5.774, 9.266], [8.859, 3.85, 11.486], [8.76, 9.914, 6.258], [3.258, 1.998, 5.269], [0.076, 10.191, 9.586], [6.964, 1.357, 14.849], [5.945, 2.108, 9.622], [2.927, 9.371, 12.902], [0.492, 0.574, 13.15], [2.073, 2.758, 8.192], [3.523, 4.205, 16.707], [3.21, 9.127, 22.145], [4.881, 5.829, 17.142], [8.519, 7.79, 20.233], [1.458, 8.013, 22.43], [5.01, 7.851, 20.261], [0.964, 0.894, 19.63], [3.362, 2.152, 18.206], [7.406, 8.853, 17.286], [9.743, 8.591, 15.198], [3.042, 9.864, 18.987], [4.867, 2.196, 20.335], [2.945, 1.17, 19.907], [2.375, 4.027, 18.621], [6.171, 1.603, 17.869], [10.209, 0.1, 23.533], [8.458, 4.198, 23.959], [4.956, 4.197, 23.967], [4.006, 5.317, 19.07], [8.46, 1.392, 23.908], [1.461, 9.452, 23.957], [9.156, 4.957, 19.094], [5.088, 6.476, 15.291], [1.357, 7.979, 20.256], [10.208, 9.128, 22.144], [8.457, 9.45, 23.959], [4.958, 6.64, 23.91], [3.21, 5.347, 23.535], [10.206, 1.35, 21.949], [3.21, 0.097, 23.536], [1.455, 6.642, 23.902], [1.851, 3.022, 20.266], [1.454, 1.393, 23.906], [9.987, 2.209, 18.941], [10.178, 6.487, 19.782], [5.97, 9.622, 13.754], [6.709, 0.098, 23.536], [3.211, 3.878, 22.144], [8.457, 2.762, 22.433], [1.481, 5.744, 19.186], [6.704, 3.879, 22.146], [3.21, 1.351, 21.953], [4.959, 9.449, 23.963], [7.973, 4.579, 17.512], [6.703, 6.601, 21.954], [4.167, 0.64, 16.063], [6.706, 9.129, 22.143], [8.366, 2.465, 20.206], [10.208, 6.6, 21.949], [8.457, 8.013, 22.433], [6.707, 5.347, 23.537], [3.216, 7.074, 19.675], [6.082, 4.077, 16.837], [8.789, 7.626, 16.51], [8.638, 2.713, 17.344], [3.264, 9.588, 16.948], [1.461, 4.2, 23.959], [3.21, 6.601, 21.952], [4.962, 1.392, 23.912], [6.664, 10.062, 19.546], [8.46, 6.639, 23.903], [4.714, 2.417, 16.805], [6.8, 8.117, 19.276], [10.21, 3.876, 22.144], [4.958, 8.011, 22.434], [1.46, 2.762, 22.432], [10.209, 5.348, 23.532], [10.069, 7.579, 18.024], [6.636, 1.445, 19.874], [9.392, 0.431, 18.224], [4.958, 2.761, 22.436], [6.707, 1.353, 21.952], [0.749, 3.266, 17.74], [1.302, 2.051, 15.625], [2.822, 8.4, 15.408], [3.786, 7.583, 17.761], [8.627, 5.677, 16.043], [6.204, 4.514, 14.189], [7.771, 0.603, 16.766], [3.526, 10.447, 11.021], [1.407, 10.142, 16.755], [1.157, 9.168, 14.088], [4.414, 8.231, 13.969], [2.379, 4.892, 11.708], [8.225, 8.025, 12.454], [5.9, 1.354, 12.322], [1.414, 5.959, 15.584], [0.555, 9.552, 18.705]]}, "structure_after_r2SCAN": {"cell_angstrom": [10.5, 10.5, 29.0], "elements": "O Si O Si O O O Si O O Si Si O O Si Si O Si O Si O O O O O O Si O O Si Si O Si O O O O O O O O O Si O Si Si Si Si O O O O O O O O Si Si O O O O Si Si O O Si O O O O Si O O Hf O Hf O O O O O O O Hf Hf O Hf O O O O O O O O O O O Hf O Hf O O O Hf Hf O Hf O Hf O O O O Hf O O O O O Hf Hf Hf O Hf O Hf O O O O O Hf Hf O Hf Hf Hf O Hf O Hf O O Tl O O O Tl Y Tl O Y Y O O O Tl Y", "tags": "1001101011100111000101100011100111001000000110010111100010001011001111101211211111111112221221112222222121112221222121212221111122212112222111221111111111111111", "positions_angstrom": [[5.952, 6.853, 18.185], [8.084, 5.656, 6.461], [2.458, 1.23, 7.657], [0.645, 1.636, 11.962], [4.323, 6.063, 9.737], [4.621, 7.228, 5.366], [2.49, 3.148, 9.682], [8.967, 0.831, 7.046], [3.931, 6.934, 12.094], [5.602, 8.168, 10.278], [2.917, 3.477, 11.215], [7.81, 8.662, 6.663], [7.625, 8.585, 8.296], [8.337, 6.787, 10.273], [2.292, 6.519, 11.981], [6.542, 9.142, 9.386], [8.011, 5.58, 8.09], [2.859, 3.557, 5.628], [8.404, 7.239, 6.134], [7.925, 6.571, 11.802], [5.014, 1.647, 7.104], [7.332, 9.913, 10.543], [8.741, 5.278, 12.398], [6.356, 9.006, 6.031], [0.539, 3.223, 7.826], [4.599, 8.04, 7.83], [5.948, 2.545, 11.185], [9.353, 4.38, 10.015], [6.329, 6.178, 11.772], [5.016, 5.669, 5.78], [3.93, 6.607, 8.256], [9.95, 2.803, 11.975], [1.233, 7.384, 9.101], [1.493, 6.951, 13.272], [9.648, 1.973, 6.097], [4.716, 5.544, 7.358], [0.756, 0.909, 10.449], [10.43, 6.488, 8.814], [6.643, 5.344, 5.696], [5.637, 10.237, 8.619], [2.336, 6.854, 8.014], [2.965, 3.714, 7.24], [6.07, 1.26, 8.251], [7.328, 3.379, 11.397], [5.077, 6.808, 10.951], [10.417, 3.417, 6.307], [4.815, 8.59, 6.3], [8.401, 9.495, 11.684], [9.85, 0.458, 8.34], [9.759, 9.418, 10.788], [8.255, 0.143, 12.787], [2.11, 2.38, 12.098], [1.751, 7.164, 10.597], [3.967, 4.629, 5.033], [7.546, 1.38, 7.604], [0.984, 8.976, 8.905], [6.8, 0.551, 13.492], [3.644, 0.997, 6.515], [3.87, 9.921, 6.085], [9.304, 4.615, 6.076], [4.542, 3.383, 11.391], [1.226, 3.705, 5.325], [9.074, 5.78, 9.266], [8.861, 3.878, 11.479], [8.76, 9.914, 6.258], [3.258, 1.998, 5.269], [0.072, 10.187, 9.59], [7.109, 1.377, 14.829], [5.958, 2.121, 9.611], [2.729, 9.327, 12.648], [0.452, 0.641, 13.163], [2.073, 2.758, 8.192], [2.745, 4.88, 16.685], [2.522, 9.746, 22.098], [4.183, 6.39, 17.115], [7.838, 8.391, 20.185], [0.77, 8.632, 22.384], [4.358, 8.507, 20.21], [0.292, 1.285, 19.662], [2.584, 2.772, 18.192], [6.904, 9.237, 17.129], [9.643, 8.378, 15.029], [2.464, 10.533, 18.826], [4.174, 2.764, 20.296], [2.251, 1.749, 19.878], [1.609, 4.629, 18.545], [5.362, 2.202, 17.9], [9.52, 0.719, 23.486], [7.769, 4.816, 23.913], [4.268, 4.816, 23.92], [3.302, 5.849, 19.07], [7.772, 2.01, 23.862], [0.772, 10.07, 23.91], [8.467, 5.576, 19.224], [4.787, 6.806, 15.273], [0.733, 8.593, 20.193], [9.519, 9.746, 22.097], [7.768, 10.068, 23.912], [4.269, 7.259, 23.863], [2.521, 5.966, 23.489], [9.517, 1.969, 21.902], [2.522, 0.715, 23.489], [0.767, 7.26, 23.855], [1.017, 3.544, 20.183], [0.766, 2.012, 23.859], [9.419, 2.708, 18.988], [9.52, 7.118, 19.788], [5.977, 9.703, 13.716], [6.02, 0.717, 23.489], [2.522, 4.496, 22.098], [7.768, 3.38, 22.387], [0.796, 6.328, 19.198], [6.016, 4.497, 22.099], [2.522, 1.969, 21.907], [4.27, 10.067, 23.916], [7.235, 5.101, 17.746], [6.014, 7.22, 21.907], [3.679, 1.302, 15.962], [6.017, 9.748, 22.097], [7.702, 2.991, 20.178], [9.519, 7.218, 21.902], [7.768, 8.632, 22.386], [6.018, 5.965, 23.491], [2.582, 7.598, 19.68], [5.356, 4.614, 16.925], [8.339, 8.012, 16.389], [7.817, 3.226, 17.574], [2.859, 10.179, 16.827], [0.772, 4.818, 23.912], [2.521, 7.219, 21.905], [4.273, 2.01, 23.865], [6.278, 10.687, 19.247], [7.771, 7.257, 23.856], [3.946, 3.053, 16.844], [6.156, 8.66, 19.205], [9.521, 4.494, 22.097], [4.27, 8.629, 22.388], [0.771, 3.38, 22.385], [9.521, 5.966, 23.486], [9.463, 8.133, 17.986], [5.961, 2.027, 19.851], [9.062, 1.022, 17.825], [4.269, 3.379, 22.389], [6.018, 1.971, 21.905], [-0.03, 3.831, 17.708], [-0.345, 2.052, 15.564], [2.833, 8.961, 15.288], [3.201, 8.159, 17.76], [7.961, 6.06, 16.178], [6.062, 4.891, 14.451], [7.026, 1.022, 16.998], [3.49, 10.498, 10.944], [0.973, 10.418, 16.451], [1.041, 9.219, 14.07], [4.293, 8.444, 13.879], [2.384, 4.908, 11.723], [8.176, 8.034, 12.425], [5.965, 1.409, 12.32], [0.216, 5.574, 15.028], [0.114, 10.052, 18.48]]}, "run_times": ["melt and quench of 2 cells with the learned potential PET-MAD, 64 runs (160 atoms): 2,143 to 5,660 s each on 4 vCPUs (AMD EPYC, Intel Xeon).", "r²SCAN relaxation, 124 runs (160 atoms): 97 to 1,588 s each on 16 vCPUs (AMD EPYC, Intel Xeon).", "HSE06 single point, 4 runs (160 atoms): 531 to 1,010 s each on 16 vCPUs (AMD EPYC, Intel Xeon)."]}